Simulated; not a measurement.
{"series": "The A step (close-packed, with a square microfacet) on Al(111)", "what_changes": "the terraces' width", "about": "These values are gathered from the members' own records, and the series may have further members that aren't given here. A pair of members is compared in the methods that have both. The methods disagree on it if two put it in opposite orders, each by more than any stated margin, and it's otherwise too close to tell if one is within that margin. Signs are counted likewise. A percentage is null where the mean size is within the margin. Agreement between methods doesn't show that they're right.", "quantities": [{"quantity": "the step's energy, in meV/Å", "methods_and_checks": ["Single points in VASP on PBEsol's structures, each stretched to the method's own bulk lattice, at 0 K and with no reconstruction. The slabs are about 24 Å thick, with 0.6 eV of smearing. The k-mesh is about 1.4 times as dense each way as our usual one. The method missed our check against 13 measured step energies: r²SCAN+rVV10 was within 20% on Cu, Ag, Pt and Pb, but far off on TiN(111) and Nb(110). Its dipoles were 28% and 76% under two measured ones."], "members": [{"member": "6.6 Å, on (112)", "r²SCAN+rVV10": 94.3, "PBEsol": 85.9, "RPBE": 69.9, "LDA": 84.2}, {"member": "9.0 Å, on (335)", "note": "The thinner slab moves PBEsol's dipole of -0.042 debye by 0.012, so the dipoles are only rough.", "r²SCAN+rVV10": 93.0, "PBEsol": 84.1, "RPBE": 68.1, "LDA": 82.5}, {"member": "11.5 Å, on (223)", "note": "The thinner slab moves PBEsol's dipole of -0.041 debye by 0.020, so the dipoles are only rough.", "r²SCAN+rVV10": 92.6, "PBEsol": 83.8, "RPBE": 67.8, "LDA": 82.1}, {"member": "13.9 Å, on (557)", "note": "The thinner slab moves PBEsol's dipole of -0.038 debye by 0.022, so the dipoles are only rough.", "r²SCAN+rVV10": 93.5, "PBEsol": 84.1, "RPBE": 68.2, "LDA": 82.5}], "agreement": {"margin": 3.0, "all methods": {"on_each_member's_sign": {"agree": 4, "disagree": 0}, "on_each_pair's_order": {"agree": 0, "disagree": 0, "too_close_to_tell": 6}}, "PBEsol against r²SCAN+rVV10": {"on_each_member's_sign": {"agree": 4, "disagree": 0}, "on_each_pair's_order": {"agree": 0, "disagree": 0, "too_close_to_tell": 6}, "mean_difference": -8.88, "mean_absolute_difference_as_percent_of_the_mean_size": 9.5, "mean_absolute_difference_in_changes_between_members_as_percent_of_their_mean_size": null}, "RPBE against r²SCAN+rVV10": {"on_each_member's_sign": {"agree": 4, "disagree": 0}, "on_each_pair's_order": {"agree": 0, "disagree": 0, "too_close_to_tell": 6}, "mean_difference": -24.8, "mean_absolute_difference_as_percent_of_the_mean_size": 26.6, "mean_absolute_difference_in_changes_between_members_as_percent_of_their_mean_size": null}, "LDA against r²SCAN+rVV10": {"on_each_member's_sign": {"agree": 4, "disagree": 0}, "on_each_pair's_order": {"agree": 0, "disagree": 0, "too_close_to_tell": 6}, "mean_difference": -10.5, "mean_absolute_difference_as_percent_of_the_mean_size": 11.3, "mean_absolute_difference_in_changes_between_members_as_percent_of_their_mean_size": null}}}, {"quantity": "the step's dipole, in debye for each period", "methods_and_checks": ["Single points in VASP on PBEsol's structures, each stretched to the method's own bulk lattice, at 0 K and with no reconstruction. The slabs are about 24 Å thick, with 0.6 eV of smearing. The k-mesh is about 1.4 times as dense each way as our usual one. The method missed our check against 13 measured step energies: r²SCAN+rVV10 was within 20% on Cu, Ag, Pt and Pb, but far off on TiN(111) and Nb(110). Its dipoles were 28% and 76% under two measured ones."], "members": [{"member": "6.6 Å, on (112)", "r²SCAN+rVV10": -0.055, "PBEsol": -0.044, "RPBE": -0.055, "LDA": -0.044}, {"member": "9.0 Å, on (335)", "note": "The thinner slab moves PBEsol's dipole of -0.042 debye by 0.012, so the dipoles are only rough."}, {"member": "11.5 Å, on (223)", "note": "The thinner slab moves PBEsol's dipole of -0.041 debye by 0.020, so the dipoles are only rough."}, {"member": "13.9 Å, on (557)", "note": "The thinner slab moves PBEsol's dipole of -0.038 debye by 0.022, so the dipoles are only rough."}]}]}